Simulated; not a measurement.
{"formula": "CsH2PO4", "space_group": "P2_1/m", "property": "the elastic constants, and the bulk, shear and Young's moduli", "method": {"name": "small strains, starting from the crystal as relaxed in revPBE", "program": "our DFT code", "run_in": "revPBE", "as_run": ["Our DFT code strained the relaxed crystal, in revPBE."], "in_general": "The cell is strained slightly along each independent direction, its atoms are relaxed, and the elastic constants are read from the stresses, in the ground state's own method and magnetic order. The moduli are Hill's means for a dense polycrystal at 0 K. They say how a perfect crystal gives at first, and nothing of when it yields or breaks. Our DFT code, VASP or ABINIT gives the forces and stresses, and our own scripts fit the constants to them. Outside our DFT code they also relax the atoms, and they correct VASP's stress for its cutoff.", "caveats": ["In the real crystal, the H of each of the shortest hydrogen bonds lies in one of two places at random. Here it lies midway between them."]}, "notes": ["Our DFT code strained the relaxed crystal, in revPBE."], "caution": "Some of these results are doubtful; see the notes after them.", "values": {"bulk_modulus_in_GPa": null, "shear_modulus_in_GPa": null, "Young's_modulus_in_GPa": null}, "structure": {"cell": {"a": 5.066, "b": 6.669, "c": 8.331, "beta": 109.27}, "sites": [["Cs", "2e", 0.4408, 0.25, 0.7286], ["H", "2a", 0, 0, 0], ["H", "2e", 0.6847, 0.25, 0.3309], ["P", "2e", 0.0344, 0.25, 0.2216], ["O", "2e", 0.3487, 0.25, 0.3114], ["O", "2e", 0.8947, 0.25, 0.37], ["O", "4f", 0.0797, 0.5566, 0.8857]], "relaxed_in": "revPBE", "starting_structure": "a calculated one from the Materials Project"}, "notes_on_the_results": {"notes": ["Stiffness: a strain of about 1% moves atoms by up to 0.34 Å, too far for the stresses to be taken as linear in it, so there are no reliable elastic constants. The crystal is very soft along that motion, or unstable. Atoms of the site O3 move furthest, one of them roughly along [1−11], under the strain ε₂ = +1%, ε₄ = −1.5% (x along a and y in the plane of a and b).", "A linear fit to the stresses all the same gives, in GPa, C₁₁ = 53.8, C₁₂ = 6.6, C₁₃ = 7.4, C₂₂ = 17.2, C₂₃ = 10.9, C₃₃ = 22.4, C₄₄ = 0.7, C₅₅ = 3.8, C₆₆ = 1.4, C₁₅ = 2.1, C₂₅ = −2.2, C₃₅ = 1.1, C₄₆ = −8.0 (atoms relaxed under strains of about 1%, x along a and y in the plane of a and b). By those the crystal would be mechanically unstable. These numbers may be far off, and don't count as results."]}, "run_times": {"this_calculation": ["Our DFT code, revPBE relaxation in a fixed cell for the elastic constants, 8 runs (16 atoms, 72 k-points): from 7 s (7 steps) to 39 s (12 steps) on 16 vCPUs, summing to 2.4 min."]}}